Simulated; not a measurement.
{"series": "Loss of an alkene from X in InX3, in the gas", "what_changes": "the ligand X", "about": "These values are gathered from the members' own records, and the series may have further members that aren't given here. A pair of members is compared in the methods that have both. The methods disagree on it if two put it in opposite orders, each by more than any stated margin, and it's otherwise too close to tell if one is within that margin. Signs are counted likewise. A percentage is null where the mean size is within the margin. Agreement between methods doesn't show that they're right.", "quantities": [{"quantity": "the reaction's enthalpy at 298 K, in kJ/mol", "methods_and_checks": ["Single points, in Gaussian bases, on PBE0-D3(BJ) structures, with shared vibrational and spin–orbit terms. CCSD(T) is in a triple-zeta basis, with MP2's correction to quadruple zeta. A member may never have been made. The check that follows covers only the members that are marked as within it. On 16 measured enthalpies of reductive elimination (of H2, CH4, SiH4 or a halogen, mostly from groups 13 and 14), ωB97M-V is off by a mean of 11 kJ/mol (3.7%), and passes the marks that were set beforehand."], "members": [{"member": "In(NHtBu)3 (X = NHtBu, tert-butylamido)", "ωB97M-V": 63.2, "PBE0-D3(BJ)": 68.4, "r²SCAN-D4": 62.2, "ωB97M(2)": 67.0, "CCSD(T)": 64.7}, {"member": "In(NEtMe)3 (X = NEtMe, ethylmethylamido)", "ωB97M-V": 79.1, "PBE0-D3(BJ)": 93.0, "r²SCAN-D4": 85.0, "ωB97M(2)": 81.5, "CCSD(T)": 76.5}, {"member": "In(NEt2)3 (X = NEt2, diethylamido)", "ωB97M-V": 77.4, "PBE0-D3(BJ)": 90.0, "r²SCAN-D4": 81.7, "ωB97M(2)": 78.1, "CCSD(T)": 72.3}, {"member": "In(NiPr2)3 (X = NiPr2, diisopropylamido)", "ωB97M-V": 59.4, "PBE0-D3(BJ)": 65.2, "r²SCAN-D4": 55.9, "ωB97M(2)": 58.7}, {"member": "In(OEt)3 (X = OEt, ethoxo)", "ωB97M-V": 52.8, "PBE0-D3(BJ)": 65.9, "r²SCAN-D4": 60.8, "ωB97M(2)": 54.5, "CCSD(T)": 49.1}, {"member": "In(OiPr)3 (X = OiPr, isopropoxo)", "ωB97M-V": 63.5, "PBE0-D3(BJ)": 71.5, "r²SCAN-D4": 68.8, "ωB97M(2)": 65.7, "CCSD(T)": 61.5}, {"member": "In(OtBu)3 (X = OtBu, tert-butoxo)", "ωB97M-V": 67.1, "PBE0-D3(BJ)": 70.2, "r²SCAN-D4": 69.5, "ωB97M(2)": 70.0, "CCSD(T)": 66.8}], "agreement": {"margin": 4.0, "all methods": {"on_each_member's_sign": {"agree": 7, "disagree": 0}, "on_each_pair's_order": {"agree": 14, "disagree": 1, "too_close_to_tell": 6}}, "PBE0-D3(BJ) against ωB97M-V": {"on_each_member's_sign": {"agree": 7, "disagree": 0}, "on_each_pair's_order": {"agree": 14, "disagree": 0, "too_close_to_tell": 7}, "mean_difference": 8.81, "mean_absolute_difference_as_percent_of_the_mean_size": 13.3, "mean_absolute_difference_in_changes_between_members_as_percent_of_their_mean_size": 46.3}, "r²SCAN-D4 against ωB97M-V": {"on_each_member's_sign": {"agree": 7, "disagree": 0}, "on_each_pair's_order": {"agree": 14, "disagree": 1, "too_close_to_tell": 6}, "mean_difference": 3.06, "mean_absolute_difference_as_percent_of_the_mean_size": 6.6, "mean_absolute_difference_in_changes_between_members_as_percent_of_their_mean_size": 43.1}, "ωB97M(2) against ωB97M-V": {"on_each_member's_sign": {"agree": 7, "disagree": 0}, "on_each_pair's_order": {"agree": 16, "disagree": 0, "too_close_to_tell": 5}, "mean_difference": 1.86, "mean_absolute_difference_as_percent_of_the_mean_size": 3.1, "mean_absolute_difference_in_changes_between_members_as_percent_of_their_mean_size": 15.7}, "CCSD(T) against ωB97M-V": {"on_each_member's_sign": {"agree": 6, "disagree": 0}, "on_each_pair's_order": {"agree": 11, "disagree": 0, "too_close_to_tell": 4}, "mean_difference": -2.03, "mean_absolute_difference_as_percent_of_the_mean_size": 3.8, "mean_absolute_difference_in_changes_between_members_as_percent_of_their_mean_size": 24.6}}}, {"quantity": "the saddle point's enthalpy over the separate reactants at 298 K, in kJ/mol", "methods_and_checks": ["Single points, in Gaussian bases, on PBE0-D3(BJ) structures, with shared vibrational and spin–orbit terms. CCSD(T) is in a triple-zeta basis, with MP2's correction to quadruple zeta. A member may never have been made. The check that follows covers only the members that are marked as within it. A check on 9 measured activation energies (of β-hydride elimination from alkyls of B, Al and Ga, and of the decay of SiH4, Si2H6 and GeH4) missed its marks, as only 5 gave a saddle in PBE0. With ωB97M-V added for such saddles, 9 of the same cases give one, and ωB97M-V is off by a mean of 10 kJ/mol (6.3%), and most on Si2H6, whose saddle lies under its products. Its changes between like molecules are 83% off, and too few are clear for a verdict."], "members": [{"member": "In(NHtBu)3 (X = NHtBu, tert-butylamido)", "ωB97M-V": 259.7, "PBE0-D3(BJ)": 249.8, "r²SCAN-D4": 244.9, "ωB97M(2)": 263.9, "CCSD(T)": 262.6}, {"member": "In(NEtMe)3 (X = NEtMe, ethylmethylamido)", "ωB97M-V": 260.4, "PBE0-D3(BJ)": 245.7, "r²SCAN-D4": 235.2, "ωB97M(2)": 258.2, "CCSD(T)": 253.7}, {"member": "In(NEt2)3 (X = NEt2, diethylamido)", "ωB97M-V": 256.4, "PBE0-D3(BJ)": 243.6, "r²SCAN-D4": 233.6, "ωB97M(2)": 255.7, "CCSD(T)": 252.3}, {"member": "In(NiPr2)3 (X = NiPr2, diisopropylamido)", "ωB97M-V": 246.3, "PBE0-D3(BJ)": 235.8, "r²SCAN-D4": 229.2, "ωB97M(2)": 245.9}, {"member": "In(OEt)3 (X = OEt, ethoxo)", "ωB97M-V": 253.9, "PBE0-D3(BJ)": 239.5, "r²SCAN-D4": 227.0, "ωB97M(2)": 253.4, "CCSD(T)": 252.7}, {"member": "In(OiPr)3 (X = OiPr, isopropoxo)", "ωB97M-V": 253.8, "PBE0-D3(BJ)": 242.9, "r²SCAN-D4": 229.4, "ωB97M(2)": 253.1, "CCSD(T)": 254.2}, {"member": "In(OtBu)3 (X = OtBu, tert-butoxo)", "ωB97M-V": 248.6, "PBE0-D3(BJ)": 237.7, "r²SCAN-D4": 222.4, "ωB97M(2)": 247.2, "CCSD(T)": 250.5}], "agreement": {"margin": 4.0, "all methods": {"on_each_member's_sign": {"agree": 7, "disagree": 0}, "on_each_pair's_order": {"agree": 6, "disagree": 0, "too_close_to_tell": 15}}, "PBE0-D3(BJ) against ωB97M-V": {"on_each_member's_sign": {"agree": 7, "disagree": 0}, "on_each_pair's_order": {"agree": 11, "disagree": 0, "too_close_to_tell": 10}, "mean_difference": -12.0, "mean_absolute_difference_as_percent_of_the_mean_size": 4.7, "mean_absolute_difference_in_changes_between_members_as_percent_of_their_mean_size": 35.9}, "r²SCAN-D4 against ωB97M-V": {"on_each_member's_sign": {"agree": 7, "disagree": 0}, "on_each_pair's_order": {"agree": 12, "disagree": 0, "too_close_to_tell": 9}, "mean_difference": -22.5, "mean_absolute_difference_as_percent_of_the_mean_size": 8.8, "mean_absolute_difference_in_changes_between_members_as_percent_of_their_mean_size": 84.8}, "ωB97M(2) against ωB97M-V": {"on_each_member's_sign": {"agree": 7, "disagree": 0}, "on_each_pair's_order": {"agree": 14, "disagree": 0, "too_close_to_tell": 7}, "mean_difference": -0.243, "mean_absolute_difference_as_percent_of_the_mean_size": 0.6, "mean_absolute_difference_in_changes_between_members_as_percent_of_their_mean_size": 31.9}, "CCSD(T) against ωB97M-V": {"on_each_member's_sign": {"agree": 6, "disagree": 0}, "on_each_pair's_order": {"agree": 3, "disagree": 0, "too_close_to_tell": 12}, "mean_difference": -1.13, "mean_absolute_difference_as_percent_of_the_mean_size": 1.1, "mean_absolute_difference_in_changes_between_members_as_percent_of_their_mean_size": 85.4}}}]}